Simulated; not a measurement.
{"film": "amorphous InGaZnO₄", "defect": "an oxygen vacancy", "method": "Plane-wave PAW DFT in VASP 6.6.1, with the potentials In_d, Ga_d_GW, Zn, O and H, at 450 eV, in a periodic amorphous cell of about 72 metal atoms, made self-consistent at the one k-point (¼, ¼, ¼). Each run begins with a rough one in PBEsol, which in a charged cell gives a BRMIX warning, as it starts from neutral atoms. Every run is a single point at a structure that r²SCAN relaxed in our DFT code, in a cell that a learned potential had quenched. A defect's structure is a minimum from a search about one site. It needn't be the lowest there, nor its charge the stable one. The cell has one defect for about 100 O, and a uniform background cancels any charge. Its O are matched to the perfect film's by the least movement, which also names any vacant site, and a distance from the defect is from the nearest of that site and its H. r²SCAN and LAK are meta-GGAs, and HSE06 is a screened hybrid. A quadrupole coupling, as NMR sees it, is C_Q = eQV_zz/h, where V_zz is the largest principal value in size of the electric field gradient at the nucleus, with the atoms at rest and no spin. η is that tensor's asymmetry, from 0 to 1, and near 1 the sign of C_Q means little. Q is 2.85783 for ²H, −25.58 for ¹⁷O, 772 for ¹¹⁵In, 107 for ⁷¹Ga and 122 for ⁶⁷Zn, in mb (Pyykkö, Mol. Phys. 116, 1328, 2018), the last good to 8%. The cores are frozen, so their polarisation is left out. The atoms described are any H, any hydroxyl's O, the nearest metal to any H on metal and, where electrons are trapped, the nearby metal or pair of metals whose spheres gain most s electrons in r²SCAN. Beside an H, those must also match the metals that hold the electrons in our DFT code. If that leaves no O or no metal, the most changed one is added, which is that within 4 Å whose 1s level the defect moves most, up or down. In, Ga and Zn count as bonded to O within 2.65, 2.35 and 2.5 Å, and to H within 2.45, 2.2 and 2.25, and H to O within 1.3.", "film's_making": "The film is modelled by 8 cubic, periodic and stoichiometric cells of 168 atoms, with no surface and no hydrogen of their own. A learned potential cooled each from a melt, at 10 K/ps from 1,900 to 700 K, at no pressure. r²SCAN relaxed the cells to zero pressure, though a cube keeps a shear stress of about 1 GPa, and aged them: it put a vacancy (neutral, and +2) or a proton at each O, or a hydride beside each metal atom, relaxed, undid that and relaxed again, and kept any form that was over 0.04 eV lower with no O–O or metal–metal bond. A wider search can still find lower ones. A sputtered or ALD film isn't made so, and its structure may differ.", "known_errors": "Against PySCF's r²SCAN with all electrons in 11 small molecules, the gradients at In, Ga and Zn were on average 10 to 12% too small with the usual potentials, and 2 to 4% with semicore ones, which free the next s and p shells. With either they were about 4% too small at O, and 3% too large at H. In four cells of amorphous InGaZnO₄, semicore potentials raised In's by 10%, Ga's by 9% and Zn's by 4%. No value here is corrected for that. In five defects' cells with the usual potentials, a cutoff of 600 eV or four k-points moved an element's in r²SCAN by under 1% on average. No larger cell was tried, and no second code has repeated a film.", "lab_check": "Against seven measured couplings of Zn, Ga and O in crystalline oxides and hydroxides, r²SCAN's median miss was 20%, which misses our bar of 15%, LAK's 20% and HSE06's 18%. r²SCAN's were 20 to 26% too small at three Ga, 43% at the one Zn, and up to 17% too large at three O. With semicore potentials, which we tried afterwards, its median miss was 18%. We found none at In or H, or in a film.", "series": "Quadrupole couplings: oxygen vacancies in amorphous InGaZnO₄", "cell": {"name": "cell 4, site 122", "atoms_with_no_defect": "In24 Ga24 Zn24 O96", "side_Å": 12.96, "film's_density_g/cm³": 5.84}, "charge": "0", "metals_about_the_vacant_site_in_the_perfect_film": "In2Zn", "atoms_within_4_Å_of_the_defect_or_described_below,_by_their_numbers_in_this_cell,_xyz_in_Å": "the vacant site: 0.00 0.00 0.00; Zn 54: -1.27 1.12 -0.41; In 0: 1.58 0.72 -0.63; In 15: 0.20 -1.05 1.91; O 160: 2.18 -0.29 1.44; O 84: -2.06 -0.33 -1.64; Zn 61: -0.33 -0.77 -2.55; O 82: -1.82 -1.49 1.44; O 132: 1.16 0.42 -2.71; O 99: -0.50 2.61 1.37; Zn 53: -2.54 -1.76 -0.46; O 113: 2.32 -2.06 -0.71; O 90: -0.10 -2.58 -1.95; O 148: -2.97 1.18 0.92; O 89: -1.42 2.65 -1.60; O 140: 0.32 -3.20 1.16; Ga 36: 0.91 -3.29 -0.58; O 120: -0.78 0.36 3.36; Zn 59: 0.28 1.89 2.94; O 76: 1.45 3.02 -1.06; Ga 24: 0.55 3.74 0.36; Ga 40: 3.50 -1.61 0.80; In 20: -3.10 -0.24 2.50", "about_this_form": ["In r²SCAN this form's highest filled level lies 0.3 to 0.7 eV under the conduction edge. "], "nuclei": [{"nucleus": "¹⁷O of atom 82", "is": "the most changed O within 4 Å", "neighbours_(and_how_many_O_each_metal_has)": "Zn at 2.04 Å (4 O), In at 2.08 Å (5 O), Zn at 2.09 Å (4 O), In at 2.11 Å (5 O)", "from_the_defect_Å": 2.75, "in_the_perfect_film": "Zn at 2.02 Å (4 O), Zn at 2.04 Å (4 O), In at 2.06 Å (5 O), In at 2.16 Å (6 O)", "moved_from_there_Å": 0.14, "in_the_perfect_film_in_r²SCAN": {"C_Q_MHz": 1.7, "η": 0.92}, "C_Q_MHz": {"r²SCAN": -2.25, "LAK": -2.16, "HSE06": -2.37}, "η": {"r²SCAN": 0.48, "LAK": 0.41, "HSE06": 0.57}}, {"nucleus": "¹¹⁵In of atom 0", "is": "a metal with a share of the trapped electrons", "neighbours": "O at 2.15, 2.20, 2.35 and 2.37 Å; nearest metal Zn at 2.88 Å", "from_the_defect_Å": 1.84, "in_the_perfect_film": "O at 2.05, 2.11, 2.11, 2.25 and 2.32 Å; nearest metal Zn at 3.12 Å", "moved_from_there_Å": 0.29, "s_electrons_gained_in_r²SCAN": 0.15, "in_the_perfect_film_in_r²SCAN": {"C_Q_MHz": 387, "η": 0.58}, "C_Q_MHz": {"r²SCAN": 285, "LAK": 289, "HSE06": 302}, "η": {"r²SCAN": 0.63, "LAK": 0.7, "HSE06": 0.68}}], "other_atoms_within_4_Å": {"columns": "the atom (and its neighbours), its distance from the defect in Å, C_Q in MHz in the perfect film in r²SCAN, the same here in r²SCAN, LAK and HSE06, and η here in r²SCAN", "rows": ["Zn 54 (4 O) 1.74 -22.9 -10.6 -10.6 -10.8 0.89", "In 15 (5 O, was 6 O) 2.19 -261 -217 -216 -228 0.51", "O 160 (In3Ga) 2.62 1.76 -1.52 -1.40 -1.66 0.62", "O 84 (GaZn3) 2.66 -1.62 1.82 1.73 1.85 0.82", "Zn 61 (4 O) 2.69 23.4 24.5 24.9 24.8 0.44", "O 132 (InGaZn) 2.98 5.63 5.64 5.30 5.75 0.73", "O 99 (GaZn3, was GaZn2) 2.98 4.12 3.41 3.31 3.61 0.56", "Zn 53 (4 O) 3.12 -30.4 -33.7 -33.9 -35.4 0.32", "O 113 (Ga3) 3.19 3.57 3.81 3.61 3.96 0.16", "O 90 (GaZn2) 3.24 5.15 5.14 4.77 5.32 0.47", "O 148 (In2Zn2) 3.32 3.34 2.84 2.64 3.00 0.94", "O 89 (InZn2) 3.40 4.80 4.57 4.18 4.85 0.43", "O 140 (In2GaZn) 3.42 -2.86 -2.69 -2.59 -2.76 0.13", "Ga 36 (4 O) 3.46 -14.7 13.4 13.5 13.9 0.80", "O 120 (In2GaZn) 3.47 -2.89 -2.96 -2.83 -3.10 0.37", "Zn 59 (3 O) 3.51 53.4 52.3 53.3 52.8 0.25", "O 76 (InGaZn2) 3.52 -2.79 -2.83 -2.63 -3.01 0.82", "Ga 24 (4 O) 3.80 15.5 14.0 14.1 14.7 0.76", "Ga 40 (5 O) 3.93 -14.9 -16.1 -16.1 -16.5 0.58", "In 20 (5 O) 3.99 292 323 318 340 0.39"]}, "run_times": ["r²SCAN ground state, with core levels and field gradients, in VASP, 2 runs (167 to 168 atoms): 784 to 1,881 s each on 16 vCPUs (AMD EPYC, Intel Xeon).", "LAK ground state, with core levels and field gradients, in VASP (167 atoms): 880 s on 16 vCPUs (AMD EPYC).", "HSE06 ground state, with core levels and field gradients, in VASP (167 atoms): 2,986 s on 16 vCPUs (AMD EPYC)."]}